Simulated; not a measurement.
{"material": "amorphous Ho₀.₇Ti₀.₃O₁.₂N₀.₃ on GaN", "family": "amorphous insulators on GaN and silicon carbide", "design": {"channel": "GaN", "host": "Ho", "guest": "Ti", "share": 0.3, "nitrogen": 0.2}, "what": "one periodic stack of amorphous Ho₀.₇Ti₀.₃O₁.₂N₀.₃ and GaN(0001), with two interfaces", "formula": "Ga120Ho30Ti13H18N134O59", "method": "Quenched from the melt with the learned potential PET-MAD, and partly relaxed in r²SCAN (our DFT code) with the channel's inner planes held. The barriers use this stack's line-up, HSE06 edges for the channel, and dielectric-dependent PBE0 edges for the vibrating glass. The channel is two mirrored halves, whose backs are capped with hydrogen and face each other across a gap.", "check_against_measurements": {"summary": "Barriers for holes were compared with 18 photoemission values from three groups, mostly of simple oxides on GaN. A change of insulator within one group's values was 0.63 eV off, against 1.03 eV for predicting no change, but among the metal oxides alone it was hardly better than predicting no change. Barriers for electrons failed the same check (1.6 eV off, no better than no change), and oxynitrides, the interface's own dipole and the other properties are unchecked.", "properties": {"barrier for holes": {"bar": "missed, with an error in a change of 0.63 eV, where 0.5 was allowed and predicting no change gives 1.03", "least_change_taken_as_resolved": "0.65 eV"}}, "failed": {"barrier for electrons": "an error in a change of 1.63 eV, against a bar of 0.50 and 1.60 for predicting no change"}}, "known_limit": "Against 12 measured cases on GaN and SiC, ten of this method's conduction edges were within about 0.8 eV, as often high as low. MgO's was about 3 eV too low, and that of an oxide of Al and Ti 1.5 eV too high. So a change in the barrier for electrons between insulators was no better than predicting none. Where our DFT code holds a lanthanide's 4f shell in the core, it uses pslibrary's PAW files with an added f projector. That projector was set by agreement with VASP, so a repeat in VASP isn't wholly independent.", "caveats": ["The learned potential treated Ho as Y. DFT has Ho with its 4f shell in the core, so the edges leave out any 4f levels.", "By our own rule, a cell is partly crystallised if its cations' strongest Bragg peak is over half a perfect crystal's. Glassy ones have 0.15 to 0.4 of it, and some lie between.", "The hybrid's gaps of these glasses can miss those of real films by about 2 eV either way. Silica's is 9.9 eV against a measured 8.9 (Afanas'ev and Stesmans, 2000), and MgO's barriers on GaN are 2.3 eV for holes and 0.1 for electrons, against a measured 1.2 and 2.8 (Supardan and colleagues, 2019)."], "quench_ps": 13.8, "partly_crystallised": false, "strongest_bragg_peak_of_the_cations": 0.254, "barriers_ev": {"electrons": 0.824, "holes": 0.313}, "r2scan_gap_at_one_k_point_ev": 1.63, "largest_force_left_ev_angstrom": 0.103, "structure_from_learned_potential": {"lattice_angstrom": [[9.567, 5.524, 0.0], [-9.567, 5.524, 0.0], [0.0, 0.0, 46.499]], "sites_fractional": [["Ga", 0.9907, 0.4966, 0.6053], ["Ga", 0.1656, 0.8372, 0.6007], ["Ga", 0.0016, 0.0051, 0.6029], ["Ga", 0.1619, 0.3376, 0.6042], ["Ga", 0.3333, 0.6736, 0.603], ["Ga", 0.3352, 0.1717, 0.6052], ["Ga", 0.4948, 0.5072, 0.6056], ["Ga", 0.6692, 0.8389, 0.6036], ["Ga", 0.5036, 0.0102, 0.6018], ["Ga", 0.672, 0.3433, 0.595], ["Ga", 0.8339, 0.6688, 0.6079], ["Ga", 0.8359, 0.1694, 0.6023], ["N", 0.1609, 0.6647, 0.5904], ["N", 0.3348, 0.007, 0.589], ["N", 0.1709, 0.1742, 0.5903], ["N", 0.3292, 0.5045, 0.59], ["N", 0.5017, 0.8404, 0.5899], ["N", 0.501, 0.3406, 0.5907], ["N", 0.6664, 0.6688, 0.5911], ["N", 0.834, 0.003, 0.5885], ["N", 0.6702, 0.1736, 0.5889], ["N", 0.8359, 0.51, 0.5882], ["N", 0.9973, 0.8352, 0.5898], ["N", 0.9987, 0.3361, 0.5889], ["Ga", 0.1656, 0.6655, 0.5479], ["Ga", 0.3334, 0.0013, 0.5472], ["Ga", 0.167, 0.1678, 0.5481], ["Ga", 0.3325, 0.5002, 0.5479], ["Ga", 0.5006, 0.8336, 0.5476], ["Ga", 0.4977, 0.3343, 0.5472], ["Ga", 0.6674, 0.6666, 0.5488], ["Ga", 0.8335, 0.9998, 0.5472], ["Ga", 0.6676, 0.166, 0.5463], ["Ga", 0.8365, 0.5042, 0.5466], ["Ga", 0.9984, 0.833, 0.5479], ["Ga", 0.0004, 0.334, 0.5475], ["N", 0.0, 0.5, 0.5338], ["N", 0.1667, 0.8333, 0.5338], ["N", 0.0, 0.0, 0.5338], ["N", 0.1667, 0.3333, 0.5338], ["N", 0.3333, 0.6667, 0.5338], ["N", 0.3333, 0.1667, 0.5338], ["N", 0.5, 0.5, 0.5338], ["N", 0.6667, 0.8333, 0.5338], ["N", 0.5, 0.0, 0.5338], ["N", 0.6667, 0.3333, 0.5338], ["N", 0.8333, 0.6667, 0.5338], ["N", 0.8333, 0.1667, 0.5338], ["Ga", 0.0, 0.5, 0.4917], ["Ga", 0.1667, 0.8333, 0.4917], ["Ga", 0.0, 0.0, 0.4917], ["Ga", 0.1667, 0.3333, 0.4917], ["Ga", 0.3333, 0.6667, 0.4917], ["Ga", 0.3333, 0.1667, 0.4917], ["Ga", 0.5, 0.5, 0.4917], ["Ga", 0.6667, 0.8333, 0.4917], ["Ga", 0.5, 0.0, 0.4917], ["Ga", 0.6667, 0.3333, 0.4917], ["Ga", 0.8333, 0.6667, 0.4917], ["Ga", 0.8333, 0.1667, 0.4917], ["N", 0.1667, 0.6667, 0.4779], ["N", 0.3333, 1.0, 0.4779], ["N", 0.1667, 0.1667, 0.4779], ["N", 0.3333, 0.5, 0.4779], ["N", 0.5, 0.8333, 0.4779], ["N", 0.5, 0.3333, 0.4779], ["N", 0.6667, 0.6667, 0.4779], ["N", 0.8333, 1.0, 0.4779], ["N", 0.6667, 0.1667, 0.4779], ["N", 0.8333, 0.5, 0.4779], ["N", 0.0, 0.8333, 0.4779], ["N", 1.0, 0.3333, 0.4779], ["Ga", 0.1667, 0.6667, 0.4358], ["Ga", 0.3333, 1.0, 0.4358], ["Ga", 0.1667, 0.1667, 0.4358], ["Ga", 0.3333, 0.5, 0.4358], ["Ga", 0.5, 0.8333, 0.4358], ["Ga", 0.5, 0.3333, 0.4358], ["Ga", 0.6667, 0.6667, 0.4358], ["Ga", 0.8333, 1.0, 0.4358], ["Ga", 0.6667, 0.1667, 0.4358], ["Ga", 0.8333, 0.5, 0.4358], ["Ga", 0.0, 0.8333, 0.4358], ["Ga", 1.0, 0.3333, 0.4358], ["N", 0.0, 0.5, 0.4221], ["N", 0.1667, 0.8333, 0.4221], ["N", 0.0, 0.0, 0.4221], ["N", 0.1667, 0.3333, 0.4221], ["N", 0.3333, 0.6667, 0.4221], ["N", 0.3333, 0.1667, 0.4221], ["N", 0.5, 0.5, 0.4221], ["N", 0.6667, 0.8333, 0.4221], ["N", 0.5, 0.0, 0.4221], ["N", 0.6667, 0.3333, 0.4221], ["N", 0.8333, 0.6667, 0.4221], ["N", 0.8333, 0.1667, 0.4221], ["Ga", 0.0, 0.5, 0.38], ["Ga", 0.1667, 0.8333, 0.38], ["Ga", 0.0, 0.0, 0.38], ["Ga", 0.1667, 0.3333, 0.38], ["Ga", 0.3333, 0.6667, 0.38], ["Ga", 0.3333, 0.1667, 0.38], ["Ga", 0.5, 0.5, 0.38], ["Ga", 0.6667, 0.8333, 0.38], ["Ga", 0.5, 0.0, 0.38], ["Ga", 0.6667, 0.3333, 0.38], ["Ga", 0.8333, 0.6667, 0.38], ["Ga", 0.8333, 0.1667, 0.38], ["N", 0.1667, 0.6667, 0.3662], ["N", 0.3333, 1.0, 0.3662], ["N", 0.1667, 0.1667, 0.3662], ["N", 0.3333, 0.5, 0.3662], ["N", 0.5, 0.8333, 0.3662], ["N", 0.5, 0.3333, 0.3662], ["N", 0.6667, 0.6667, 0.3662], ["N", 0.8333, 1.0, 0.3662], ["N", 0.6667, 0.1667, 0.3662], ["N", 0.8333, 0.5, 0.3662], ["N", 0.0, 0.8333, 0.3662], ["N", 1.0, 0.3333, 0.3662], ["H", 0.3333, 1.0, 0.3443], ["H", 0.1667, 0.1667, 0.3443], ["H", 0.3333, 0.5, 0.3443], ["H", 0.5, 0.8333, 0.3443], ["H", 0.6667, 0.6667, 0.3443], ["H", 0.6667, 0.1667, 0.3443], ["H", 0.8333, 0.5, 0.3443], ["H", 0.0, 0.8333, 0.3443], ["H", 1.0, 0.3333, 0.3443], ["Ga", 0.0084, 0.504, 0.9996], ["Ga", 0.1691, 0.8388, 0.0024], ["Ga", 0.0019, 0.0023, 0.0013], ["Ga", 0.1732, 0.3317, 0.9947], ["Ga", 0.3371, 0.668, 0.0008], ["Ga", 0.3378, 0.1706, 0.0001], ["Ga", 0.5037, 0.5065, 0.9982], ["Ga", 0.6705, 0.8394, 0.9983], ["Ga", 0.4984, 0.9945, 0.0021], ["Ga", 0.6697, 0.3415, 0.0021], ["Ga", 0.8368, 0.6718, 0.9993], ["Ga", 0.8315, 0.1734, 0.9979], ["N", 0.1721, 0.6715, 0.0141], ["N", 0.3361, 0.0034, 0.0145], ["N", 0.1701, 0.1692, 0.0135], ["N", 0.3341, 0.4996, 0.0124], ["N", 0.5033, 0.8314, 0.0145], ["N", 0.5016, 0.3411, 0.0138], ["N", 0.6705, 0.6721, 0.0129], ["N", 0.8338, 0.0062, 0.0131], ["N", 0.6641, 0.1686, 0.0138], ["N", 0.8416, 0.5069, 0.0136], ["N", 0.001, 0.8344, 0.0145], ["N", 0.0062, 0.3349, 0.0115], ["Ga", 0.1674, 0.6669, 0.0561], ["Ga", 0.3338, 0.001, 0.0563], ["Ga", 0.1674, 0.168, 0.0553], ["Ga", 0.333, 0.4987, 0.0549], ["Ga", 0.5008, 0.8325, 0.0562], ["Ga", 0.4998, 0.3347, 0.0558], ["Ga", 0.667, 0.6674, 0.0551], ["Ga", 0.8328, 0.0008, 0.0552], ["Ga", 0.6671, 0.1669, 0.0558], ["Ga", 0.8353, 0.5017, 0.0557], ["Ga", 0.9995, 0.8332, 0.0562], ["Ga", 0.0016, 0.333, 0.0544], ["N", 0.0, 0.5, 0.0696], ["N", 0.1667, 0.8333, 0.0696], ["N", 0.0, 0.0, 0.0696], ["N", 0.1667, 0.3333, 0.0696], ["N", 0.3333, 0.6667, 0.0696], ["N", 0.3333, 0.1667, 0.0696], ["N", 0.5, 0.5, 0.0696], ["N", 0.6667, 0.8333, 0.0696], ["N", 0.5, 0.0, 0.0696], ["N", 0.6667, 0.3333, 0.0696], ["N", 0.8333, 0.6667, 0.0696], ["N", 0.8333, 0.1667, 0.0696], ["Ga", 0.0, 0.5, 0.1117], ["Ga", 0.1667, 0.8333, 0.1117], ["Ga", 0.0, 0.0, 0.1117], ["Ga", 0.1667, 0.3333, 0.1117], ["Ga", 0.3333, 0.6667, 0.1117], ["Ga", 0.3333, 0.1667, 0.1117], ["Ga", 0.5, 0.5, 0.1117], ["Ga", 0.6667, 0.8333, 0.1117], ["Ga", 0.5, 0.0, 0.1117], ["Ga", 0.6667, 0.3333, 0.1117], ["Ga", 0.8333, 0.6667, 0.1117], ["Ga", 0.8333, 0.1667, 0.1117], ["N", 0.1667, 0.6667, 0.1255], ["N", 0.3333, 1.0, 0.1255], ["N", 0.1667, 0.1667, 0.1255], ["N", 0.3333, 0.5, 0.1255], ["N", 0.5, 0.8333, 0.1255], ["N", 0.5, 0.3333, 0.1255], ["N", 0.6667, 0.6667, 0.1255], ["N", 0.8333, 1.0, 0.1255], ["N", 0.6667, 0.1667, 0.1255], ["N", 0.8333, 0.5, 0.1255], ["N", 0.0, 0.8333, 0.1255], ["N", 1.0, 0.3333, 0.1255], ["Ga", 0.1667, 0.6667, 0.1676], ["Ga", 0.3333, 1.0, 0.1676], ["Ga", 0.1667, 0.1667, 0.1676], ["Ga", 0.3333, 0.5, 0.1676], ["Ga", 0.5, 0.8333, 0.1676], ["Ga", 0.5, 0.3333, 0.1676], ["Ga", 0.6667, 0.6667, 0.1676], ["Ga", 0.8333, 1.0, 0.1676], ["Ga", 0.6667, 0.1667, 0.1676], ["Ga", 0.8333, 0.5, 0.1676], ["Ga", 0.0, 0.8333, 0.1676], ["Ga", 1.0, 0.3333, 0.1676], ["N", 0.0, 0.5, 0.1813], ["N", 0.1667, 0.8333, 0.1813], ["N", 0.0, 0.0, 0.1813], ["N", 0.1667, 0.3333, 0.1813], ["N", 0.3333, 0.6667, 0.1813], ["N", 0.3333, 0.1667, 0.1813], ["N", 0.5, 0.5, 0.1813], ["N", 0.6667, 0.8333, 0.1813], ["N", 0.5, 0.0, 0.1813], ["N", 0.6667, 0.3333, 0.1813], ["N", 0.8333, 0.6667, 0.1813], ["N", 0.8333, 0.1667, 0.1813], ["Ga", 0.0, 0.5, 0.2234], ["Ga", 0.1667, 0.8333, 0.2234], ["Ga", 0.0, 0.0, 0.2234], ["Ga", 0.1667, 0.3333, 0.2234], ["Ga", 0.3333, 0.6667, 0.2234], ["Ga", 0.3333, 0.1667, 0.2234], ["Ga", 0.5, 0.5, 0.2234], ["Ga", 0.6667, 0.8333, 0.2234], ["Ga", 0.5, 0.0, 0.2234], ["Ga", 0.6667, 0.3333, 0.2234], ["Ga", 0.8333, 0.6667, 0.2234], ["Ga", 0.8333, 0.1667, 0.2234], ["N", 0.1667, 0.6667, 0.2372], ["N", 0.3333, 1.0, 0.2372], ["N", 0.1667, 0.1667, 0.2372], ["N", 0.3333, 0.5, 0.2372], ["N", 0.5, 0.8333, 0.2372], ["N", 0.5, 0.3333, 0.2372], ["N", 0.6667, 0.6667, 0.2372], ["N", 0.8333, 1.0, 0.2372], ["N", 0.6667, 0.1667, 0.2372], ["N", 0.8333, 0.5, 0.2372], ["N", 0.0, 0.8333, 0.2372], ["N", 1.0, 0.3333, 0.2372], ["H", 0.3333, 1.0, 0.2591], ["H", 0.1667, 0.1667, 0.2591], ["H", 0.3333, 0.5, 0.2591], ["H", 0.5, 0.8333, 0.2591], ["H", 0.6667, 0.6667, 0.2591], ["H", 0.6667, 0.1667, 0.2591], ["H", 0.8333, 0.5, 0.2591], ["H", 0.0, 0.8333, 0.2591], ["H", 1.0, 0.3333, 0.2591], ["O", 0.4949, 0.4063, 0.8458], ["Ho", 0.8405, 0.4961, 0.9345], ["Ti", 0.2756, 0.2249, 0.9333], ["O", 0.0702, 0.7197, 0.7798], ["Ho", 0.5722, 0.1632, 0.9413], ["O", 0.035, 0.5329, 0.9598], ["O", 0.363, 0.1694, 0.9609], ["Ho", 0.6208, 0.1639, 0.8139], ["O", 0.6423, 0.471, 0.6922], ["O", 0.3396, 0.7098, 0.6434], ["O", 0.3141, 0.8086, 0.838], ["O", 0.9549, 0.1469, 0.6918], ["Ho", 0.3176, 0.5331, 0.7806], ["N", 0.3253, 0.7938, 0.9118], ["Ti", 0.4728, 0.8066, 0.8292], ["N", 0.4573, 0.2099, 0.7113], ["O", 0.2564, 0.0098, 0.7528], ["Ho", 0.3684, 0.981, 0.8793], ["Ti", 0.2331, 0.1355, 0.7777], ["N", 0.9231, 0.4304, 0.6425], ["O", 0.2184, 0.5182, 0.8846], ["O", 0.9931, 0.9859, 0.9625], ["Ho", 0.5594, 0.4594, 0.8024], ["Ho", 0.7464, 0.164, 0.8761], ["O", 0.7343, 0.3172, 0.904], ["N", 0.8005, 0.1857, 0.7622], ["Ti", 0.3521, 0.876, 0.6562], ["Ho", 0.9929, 0.363, 0.7364], ["O", 0.5602, 0.6043, 0.7639], ["O", 0.7749, 0.9303, 0.7847], ["O", 0.6859, 0.5529, 0.9098], ["Ho", 0.8714, 0.0459, 0.9364], ["Ti", 0.3146, 0.0298, 0.7152], ["O", 0.0641, 0.1166, 0.7673], ["O", 0.1374, 0.244, 0.8365], ["N", 0.3507, 0.8966, 0.6947], ["Ho", 0.975, 0.1987, 0.8024], ["O", 0.5147, 0.0215, 0.7478], ["O", 0.9942, 0.604, 0.8374], ["N", 0.3639, 0.3256, 0.7731], ["O", 0.1908, 0.8575, 0.6407], ["Ho", 0.3116, 0.4342, 0.8556], ["O", 0.1168, 0.0897, 0.9143], ["O", 0.8063, 0.1738, 0.9587], ["O", 0.608, 0.0103, 0.9111], ["N", 0.8768, 0.4863, 0.7427], ["O", 0.1541, 0.0236, 0.7001], ["Ho", 0.3029, 0.8763, 0.7809], ["Ho", 0.0309, 0.8674, 0.9286], ["O", 0.1401, 0.3425, 0.6445], ["Ho", 0.1877, 0.1955, 0.6707], ["N", 0.1425, 0.8995, 0.87], ["Ho", 0.329, 0.5211, 0.9264], ["Ho", 0.5542, 0.3508, 0.8856], ["Ti", 0.8533, 0.0021, 0.6618], ["O", 0.332, 0.6748, 0.9598], ["O", 0.8752, 0.072, 0.8865], ["Ti", 0.9318, 0.3076, 0.6663], ["Ho", 0.0208, 0.8441, 0.6688], ["O", 0.6779, 0.3591, 0.963], ["Ho", 0.0238, 0.8122, 0.8267], ["Ho", 0.9188, 0.9865, 0.7294], ["N", 0.4293, 0.6216, 0.8224], ["Ho", 0.4655, 0.8111, 0.7213], ["N", 0.0793, 0.4131, 0.7816], ["Ho", 0.8701, 0.5218, 0.6849], ["Ho", 0.5558, 0.2519, 0.6695], ["O", 0.7778, 0.6536, 0.8033], ["Ho", 0.6604, 0.263, 0.7404], ["Ti", 0.1859, 0.7058, 0.9429], ["O", 0.0227, 0.7186, 0.7064], ["O", 0.8309, 0.6767, 0.9583], ["Ti", 0.9667, 0.6824, 0.7445], ["O", 0.828, 0.1446, 0.6419], ["O", 0.901, 0.9014, 0.844], ["O", 0.4855, 0.9614, 0.9624], ["O", 0.6595, 0.3386, 0.7877], ["N", 0.2116, 0.3234, 0.9543], ["O", 0.4658, 0.5208, 0.6441], ["Ho", 0.7317, 0.8408, 0.8742], ["O", 0.6099, 0.9252, 0.854], ["O", 0.3355, 0.7151, 0.758], ["Ti", 0.6723, 0.6726, 0.9361], ["O", 0.5423, 0.7117, 0.9116], ["O", 0.2293, 0.0163, 0.8069], ["O", 0.0657, 0.4553, 0.6928], ["O", 0.5276, 0.9409, 0.7985], ["O", 0.1688, 0.8391, 0.9614], ["O", 0.555, 0.1645, 0.8563], ["Ti", 0.7395, 0.7475, 0.7757], ["Ho", 0.286, 0.5235, 0.6725], ["N", 0.8627, 0.7744, 0.7471], ["O", 0.3608, 0.2004, 0.6447], ["O", 0.2746, 0.3613, 0.7024], ["O", 0.521, 0.5465, 0.9582], ["O", 0.8401, 0.8643, 0.6886], ["N", 0.8403, 0.655, 0.6481], ["O", 0.6883, 0.9229, 0.7309], ["O", 0.8302, 0.2504, 0.8285], ["O", 0.3596, 0.3641, 0.9016], ["O", 0.4765, 0.6375, 0.7008], ["Ho", 0.0726, 0.069, 0.8682], ["O", 0.5023, 0.0376, 0.6419], ["Ti", 0.6715, 0.0022, 0.7646], ["Ho", 0.1409, 0.6623, 0.8733], ["Ho", 0.9269, 0.4834, 0.7977], ["O", 0.04, 0.6674, 0.9145], ["O", 0.8295, 0.8374, 0.9142], ["O", 0.6873, 0.8524, 0.6432], ["Ti", 0.4981, 0.8504, 0.9323], ["Ho", 0.6539, 0.6628, 0.6695], ["N", 0.0058, 0.0164, 0.6434], ["Ho", 0.4641, 0.431, 0.725], ["O", 0.6694, 0.8469, 0.9576], ["O", 0.7666, 0.2851, 0.6919], ["O", 0.4205, 0.155, 0.908]]}, "structure_after_r2scan": {"lattice_angstrom": [[9.567, 5.524, 0.0], [-9.567, 5.524, 0.0], [0.0, 0.0, 46.499]], "sites_fractional": [["Ga", 0.9892, 0.4921, 0.6062], ["Ga", 0.1641, 0.834, 0.6014], ["Ga", 0.0, 0.0009, 0.6036], ["Ga", 0.1612, 0.3336, 0.6047], ["Ga", 0.3312, 0.6698, 0.6037], ["Ga", 0.3343, 0.1687, 0.6057], ["Ga", 0.4932, 0.5042, 0.6058], ["Ga", 0.6675, 0.8351, 0.6042], ["Ga", 0.5019, 0.0069, 0.6026], ["Ga", 0.671, 0.3403, 0.5963], ["Ga", 0.8318, 0.6644, 0.6085], ["Ga", 0.8346, 0.1655, 0.603], ["N", 0.1599, 0.6622, 0.5908], ["N", 0.3336, 0.0039, 0.5894], ["N", 0.1697, 0.1704, 0.5906], ["N", 0.3275, 0.5016, 0.5902], ["N", 0.5, 0.8372, 0.5904], ["N", 0.4998, 0.3376, 0.5909], ["N", 0.665, 0.666, 0.5912], ["N", 0.8326, 0.9996, 0.5889], ["N", 0.6689, 0.1703, 0.5895], ["N", 0.8354, 0.5062, 0.5888], ["N", 0.9963, 0.8318, 0.5901], ["N", 0.9974, 0.3322, 0.5894], ["Ga", 0.1653, 0.6651, 0.5483], ["Ga", 0.3331, 0.001, 0.5475], ["Ga", 0.1669, 0.1674, 0.5484], ["Ga", 0.3322, 0.4999, 0.5481], ["Ga", 0.5004, 0.8333, 0.548], ["Ga", 0.4979, 0.3341, 0.5476], ["Ga", 0.6673, 0.6665, 0.549], ["Ga", 0.8334, 0.9995, 0.5475], ["Ga", 0.6675, 0.1658, 0.5467], ["Ga", 0.8364, 0.5038, 0.5471], ["Ga", 0.9983, 0.8326, 0.5482], ["Ga", 0.0003, 0.3337, 0.5479], ["N", 0.0, 0.5, 0.5338], ["N", 0.1667, 0.8333, 0.5338], ["N", 0.0, 0.0, 0.5338], ["N", 0.1667, 0.3333, 0.5338], ["N", 0.3333, 0.6667, 0.5338], ["N", 0.3333, 0.1667, 0.5338], ["N", 0.5, 0.5, 0.5338], ["N", 0.6667, 0.8333, 0.5338], ["N", 0.5, 0.0, 0.5338], ["N", 0.6667, 0.3333, 0.5338], ["N", 0.8333, 0.6667, 0.5338], ["N", 0.8333, 0.1667, 0.5338], ["Ga", 0.0, 0.5, 0.4917], ["Ga", 0.1667, 0.8333, 0.4917], ["Ga", 0.0, 0.0, 0.4917], ["Ga", 0.1667, 0.3333, 0.4917], ["Ga", 0.3333, 0.6667, 0.4917], ["Ga", 0.3333, 0.1667, 0.4917], ["Ga", 0.5, 0.5, 0.4917], ["Ga", 0.6667, 0.8333, 0.4917], ["Ga", 0.5, 0.0, 0.4917], ["Ga", 0.6667, 0.3333, 0.4917], ["Ga", 0.8333, 0.6667, 0.4917], ["Ga", 0.8333, 0.1667, 0.4917], ["N", 0.1667, 0.6667, 0.4779], ["N", 0.3333, 1.0, 0.4779], ["N", 0.1667, 0.1667, 0.4779], ["N", 0.3333, 0.5, 0.4779], ["N", 0.5, 0.8333, 0.4779], ["N", 0.5, 0.3333, 0.4779], ["N", 0.6667, 0.6667, 0.4779], ["N", 0.8333, 1.0, 0.4779], ["N", 0.6667, 0.1667, 0.4779], ["N", 0.8333, 0.5, 0.4779], ["N", 0.0, 0.8333, 0.4779], ["N", 1.0, 0.3333, 0.4779], ["Ga", 0.1667, 0.6667, 0.4358], ["Ga", 0.3333, 1.0, 0.4358], ["Ga", 0.1667, 0.1667, 0.4358], ["Ga", 0.3333, 0.5, 0.4358], ["Ga", 0.5, 0.8333, 0.4358], ["Ga", 0.5, 0.3333, 0.4358], ["Ga", 0.6667, 0.6667, 0.4358], ["Ga", 0.8333, 1.0, 0.4358], ["Ga", 0.6667, 0.1667, 0.4358], ["Ga", 0.8333, 0.5, 0.4358], ["Ga", 0.0, 0.8333, 0.4358], ["Ga", 1.0, 0.3333, 0.4358], ["N", 0.0, 0.5, 0.4221], ["N", 0.1667, 0.8333, 0.4221], ["N", 0.0, 0.0, 0.4221], ["N", 0.1667, 0.3333, 0.4221], ["N", 0.3333, 0.6667, 0.4221], ["N", 0.3333, 0.1667, 0.4221], ["N", 0.5, 0.5, 0.4221], ["N", 0.6667, 0.8333, 0.4221], ["N", 0.5, 0.0, 0.4221], ["N", 0.6667, 0.3333, 0.4221], ["N", 0.8333, 0.6667, 0.4221], ["N", 0.8333, 0.1667, 0.4221], ["Ga", 0.0, 0.5, 0.38], ["Ga", 0.1667, 0.8333, 0.38], ["Ga", 0.0, 0.0, 0.38], ["Ga", 0.1667, 0.3333, 0.38], ["Ga", 0.3333, 0.6667, 0.38], ["Ga", 0.3333, 0.1667, 0.38], ["Ga", 0.5, 0.5, 0.38], ["Ga", 0.6667, 0.8333, 0.38], ["Ga", 0.5, 0.0, 0.38], ["Ga", 0.6667, 0.3333, 0.38], ["Ga", 0.8333, 0.6667, 0.38], ["Ga", 0.8333, 0.1667, 0.38], ["N", 0.1667, 0.6667, 0.3662], ["N", 0.3333, 1.0, 0.3662], ["N", 0.1667, 0.1667, 0.3662], ["N", 0.3333, 0.5, 0.3662], ["N", 0.5, 0.8333, 0.3662], ["N", 0.5, 0.3333, 0.3662], ["N", 0.6667, 0.6667, 0.3662], ["N", 0.8333, 1.0, 0.3662], ["N", 0.6667, 0.1667, 0.3662], ["N", 0.8333, 0.5, 0.3662], ["N", 0.0, 0.8333, 0.3662], ["N", 1.0, 0.3333, 0.3662], ["H", 0.3333, 1.0, 0.3443], ["H", 0.1667, 0.1667, 0.3443], ["H", 0.3333, 0.5, 0.3443], ["H", 0.5, 0.8333, 0.3443], ["H", 0.6667, 0.6667, 0.3443], ["H", 0.6667, 0.1667, 0.3443], ["H", 0.8333, 0.5, 0.3443], ["H", 0.0, 0.8333, 0.3443], ["H", 1.0, 0.3333, 0.3443], ["Ga", 0.0044, 0.4985, 0.9998], ["Ga", 0.1671, 0.834, 0.0019], ["Ga", 0.0009, 0.9971, 0.0007], ["Ga", 0.1723, 0.3277, 0.9947], ["Ga", 0.3348, 0.6637, 0.0002], ["Ga", 0.3363, 0.1664, 0.9997], ["Ga", 0.5019, 0.5027, 0.9983], ["Ga", 0.67, 0.8348, 0.9981], ["Ga", 0.4979, 0.9906, 0.0016], ["Ga", 0.6678, 0.3355, 0.0018], ["Ga", 0.8348, 0.6668, 0.999], ["Ga", 0.8305, 0.1678, 0.9976], ["N", 0.1701, 0.6672, 0.0138], ["N", 0.3347, 0.9989, 0.0141], ["N", 0.1691, 0.1649, 0.0132], ["N", 0.3326, 0.4963, 0.0124], ["N", 0.5019, 0.8271, 0.0141], ["N", 0.5003, 0.3368, 0.0135], ["N", 0.6694, 0.6679, 0.0129], ["N", 0.8338, 0.0016, 0.0131], ["N", 0.6634, 0.1639, 0.0137], ["N", 0.8386, 0.5021, 0.0136], ["N", 0.9996, 0.8296, 0.0143], ["N", 0.0047, 0.3308, 0.0115], ["Ga", 0.1672, 0.6665, 0.0559], ["Ga", 0.3337, 0.0005, 0.056], ["Ga", 0.1671, 0.1674, 0.0551], ["Ga", 0.3327, 0.4985, 0.0548], ["Ga", 0.5006, 0.832, 0.0559], ["Ga", 0.4996, 0.3343, 0.0555], ["Ga", 0.6669, 0.667, 0.0551], ["Ga", 0.8329, 0.0003, 0.055], ["Ga", 0.6669, 0.1663, 0.0557], ["Ga", 0.8347, 0.5012, 0.0556], ["Ga", 0.9993, 0.8326, 0.056], ["Ga", 0.0013, 0.3322, 0.0543], ["N", 0.0, 0.5, 0.0696], ["N", 0.1667, 0.8333, 0.0696], ["N", 0.0, 0.0, 0.0696], ["N", 0.1667, 0.3333, 0.0696], ["N", 0.3333, 0.6667, 0.0696], ["N", 0.3333, 0.1667, 0.0696], ["N", 0.5, 0.5, 0.0696], ["N", 0.6667, 0.8333, 0.0696], ["N", 0.5, 0.0, 0.0696], ["N", 0.6667, 0.3333, 0.0696], ["N", 0.8333, 0.6667, 0.0696], ["N", 0.8333, 0.1667, 0.0696], ["Ga", 0.0, 0.5, 0.1117], ["Ga", 0.1667, 0.8333, 0.1117], ["Ga", 0.0, 0.0, 0.1117], ["Ga", 0.1667, 0.3333, 0.1117], ["Ga", 0.3333, 0.6667, 0.1117], ["Ga", 0.3333, 0.1667, 0.1117], ["Ga", 0.5, 0.5, 0.1117], ["Ga", 0.6667, 0.8333, 0.1117], ["Ga", 0.5, 0.0, 0.1117], ["Ga", 0.6667, 0.3333, 0.1117], ["Ga", 0.8333, 0.6667, 0.1117], ["Ga", 0.8333, 0.1667, 0.1117], ["N", 0.1667, 0.6667, 0.1255], ["N", 0.3333, 1.0, 0.1255], ["N", 0.1667, 0.1667, 0.1255], ["N", 0.3333, 0.5, 0.1255], ["N", 0.5, 0.8333, 0.1255], ["N", 0.5, 0.3333, 0.1255], ["N", 0.6667, 0.6667, 0.1255], ["N", 0.8333, 1.0, 0.1255], ["N", 0.6667, 0.1667, 0.1255], ["N", 0.8333, 0.5, 0.1255], ["N", 0.0, 0.8333, 0.1255], ["N", 1.0, 0.3333, 0.1255], ["Ga", 0.1667, 0.6667, 0.1676], ["Ga", 0.3333, 1.0, 0.1676], ["Ga", 0.1667, 0.1667, 0.1676], ["Ga", 0.3333, 0.5, 0.1676], ["Ga", 0.5, 0.8333, 0.1676], ["Ga", 0.5, 0.3333, 0.1676], ["Ga", 0.6667, 0.6667, 0.1676], ["Ga", 0.8333, 1.0, 0.1676], ["Ga", 0.6667, 0.1667, 0.1676], ["Ga", 0.8333, 0.5, 0.1676], ["Ga", 0.0, 0.8333, 0.1676], ["Ga", 1.0, 0.3333, 0.1676], ["N", 0.0, 0.5, 0.1813], ["N", 0.1667, 0.8333, 0.1813], ["N", 0.0, 0.0, 0.1813], ["N", 0.1667, 0.3333, 0.1813], ["N", 0.3333, 0.6667, 0.1813], ["N", 0.3333, 0.1667, 0.1813], ["N", 0.5, 0.5, 0.1813], ["N", 0.6667, 0.8333, 0.1813], ["N", 0.5, 0.0, 0.1813], ["N", 0.6667, 0.3333, 0.1813], ["N", 0.8333, 0.6667, 0.1813], ["N", 0.8333, 0.1667, 0.1813], ["Ga", 0.0, 0.5, 0.2234], ["Ga", 0.1667, 0.8333, 0.2234], ["Ga", 0.0, 0.0, 0.2234], ["Ga", 0.1667, 0.3333, 0.2234], ["Ga", 0.3333, 0.6667, 0.2234], ["Ga", 0.3333, 0.1667, 0.2234], ["Ga", 0.5, 0.5, 0.2234], ["Ga", 0.6667, 0.8333, 0.2234], ["Ga", 0.5, 0.0, 0.2234], ["Ga", 0.6667, 0.3333, 0.2234], ["Ga", 0.8333, 0.6667, 0.2234], ["Ga", 0.8333, 0.1667, 0.2234], ["N", 0.1667, 0.6667, 0.2372], ["N", 0.3333, 1.0, 0.2372], ["N", 0.1667, 0.1667, 0.2372], ["N", 0.3333, 0.5, 0.2372], ["N", 0.5, 0.8333, 0.2372], ["N", 0.5, 0.3333, 0.2372], ["N", 0.6667, 0.6667, 0.2372], ["N", 0.8333, 1.0, 0.2372], ["N", 0.6667, 0.1667, 0.2372], ["N", 0.8333, 0.5, 0.2372], ["N", 0.0, 0.8333, 0.2372], ["N", 1.0, 0.3333, 0.2372], ["H", 0.3333, 1.0, 0.2591], ["H", 0.1667, 0.1667, 0.2591], ["H", 0.3333, 0.5, 0.2591], ["H", 0.5, 0.8333, 0.2591], ["H", 0.6667, 0.6667, 0.2591], ["H", 0.6667, 0.1667, 0.2591], ["H", 0.8333, 0.5, 0.2591], ["H", 0.0, 0.8333, 0.2591], ["H", 1.0, 0.3333, 0.2591], ["O", 0.481, 0.3911, 0.8453], ["Ho", 0.829, 0.4843, 0.9336], ["Ti", 0.2671, 0.215, 0.9328], ["O", 0.062, 0.6995, 0.7803], ["Ho", 0.5589, 0.1528, 0.9402], ["O", 0.0223, 0.5216, 0.9599], ["O", 0.3575, 0.1609, 0.9603], ["Ho", 0.6128, 0.1436, 0.8145], ["O", 0.6333, 0.4577, 0.6917], ["O", 0.3326, 0.6994, 0.6443], ["O", 0.3027, 0.8003, 0.8394], ["O", 0.9475, 0.1309, 0.6927], ["Ho", 0.3083, 0.5163, 0.7806], ["N", 0.3156, 0.7848, 0.9114], ["Ti", 0.4576, 0.7908, 0.8302], ["N", 0.4531, 0.1986, 0.7127], ["O", 0.2489, 0.991, 0.7533], ["Ho", 0.3587, 0.9695, 0.879], ["Ti", 0.218, 0.1157, 0.7776], ["N", 0.9252, 0.426, 0.6438], ["O", 0.2121, 0.5048, 0.8852], ["O", 0.9929, 0.9743, 0.962], ["Ho", 0.5486, 0.434, 0.802], ["Ho", 0.7339, 0.1501, 0.8765], ["O", 0.7212, 0.3036, 0.9039], ["N", 0.7933, 0.1639, 0.7624], ["Ti", 0.3468, 0.8672, 0.6566], ["Ho", 0.984, 0.3464, 0.7377], ["O", 0.5482, 0.5791, 0.7647], ["O", 0.7549, 0.9027, 0.7858], ["O", 0.6739, 0.5369, 0.9102], ["Ho", 0.8683, 0.0308, 0.9364], ["Ti", 0.3077, 0.0179, 0.7158], ["O", 0.0482, 0.0966, 0.7674], ["O", 0.1238, 0.226, 0.8372], ["N", 0.3439, 0.8851, 0.6951], ["Ho", 0.9674, 0.1858, 0.8025], ["O", 0.5077, 0.0032, 0.7486], ["O", 0.9891, 0.5899, 0.838], ["N", 0.349, 0.3051, 0.774], ["O", 0.1852, 0.8517, 0.6415], ["Ho", 0.2978, 0.416, 0.8553], ["O", 0.1053, 0.0795, 0.914], ["O", 0.8051, 0.1584, 0.9586], ["O", 0.5911, 0.0022, 0.91], ["N", 0.8668, 0.4665, 0.7442], ["O", 0.149, 0.0117, 0.7005], ["Ho", 0.2911, 0.8579, 0.7815], ["Ho", 0.0283, 0.8567, 0.9268], ["O", 0.1421, 0.3323, 0.6448], ["Ho", 0.1825, 0.1834, 0.6711], ["N", 0.1295, 0.8855, 0.8721], ["Ho", 0.329, 0.5132, 0.9257], ["Ho", 0.5446, 0.3387, 0.8848], ["Ti", 0.8505, 0.9919, 0.6623], ["O", 0.3232, 0.6637, 0.9591], ["O", 0.86, 0.053, 0.8866], ["Ti", 0.9242, 0.2978, 0.6678], ["Ho", 0.0151, 0.8317, 0.6699], ["O", 0.6742, 0.3448, 0.9628], ["Ho", 0.0189, 0.7989, 0.8286], ["Ho", 0.9026, 0.9671, 0.73], ["N", 0.4049, 0.604, 0.823], ["Ho", 0.4556, 0.7955, 0.7217], ["N", 0.0703, 0.398, 0.7824], ["Ho", 0.8576, 0.5093, 0.6846], ["Ho", 0.5469, 0.2372, 0.6708], ["O", 0.7632, 0.6286, 0.8039], ["Ho", 0.6539, 0.2445, 0.7416], ["Ti", 0.1723, 0.6886, 0.9427], ["O", 0.0103, 0.6999, 0.7065], ["O", 0.8243, 0.6644, 0.9581], ["Ti", 0.9573, 0.6632, 0.745], ["O", 0.8279, 0.137, 0.6424], ["O", 0.8892, 0.8802, 0.8451], ["O", 0.4817, 0.955, 0.9621], ["O", 0.6487, 0.3156, 0.7879], ["N", 0.2092, 0.3158, 0.9544], ["O", 0.4634, 0.5175, 0.6442], ["Ho", 0.7217, 0.8291, 0.8749], ["O", 0.5958, 0.9078, 0.8548], ["O", 0.329, 0.6999, 0.7585], ["Ti", 0.6688, 0.6644, 0.9364], ["O", 0.5372, 0.7054, 0.9116], ["O", 0.2105, 0.9935, 0.8069], ["O", 0.0616, 0.4352, 0.6941], ["O", 0.5136, 0.9232, 0.7993], ["O", 0.1586, 0.8242, 0.961], ["O", 0.5467, 0.1522, 0.8561], ["Ti", 0.727, 0.7239, 0.7765], ["Ho", 0.2816, 0.5108, 0.6727], ["N", 0.8544, 0.7562, 0.7481], ["O", 0.357, 0.1925, 0.6455], ["O", 0.2735, 0.3498, 0.702], ["O", 0.5164, 0.5404, 0.9585], ["O", 0.8351, 0.8511, 0.689], ["N", 0.8334, 0.6446, 0.6486], ["O", 0.6767, 0.9017, 0.7315], ["O", 0.8203, 0.2301, 0.8289], ["O", 0.3534, 0.3542, 0.9012], ["O", 0.4703, 0.6244, 0.7013], ["Ho", 0.0562, 0.0522, 0.8685], ["O", 0.498, 0.0309, 0.6427], ["Ti", 0.6597, 0.9813, 0.7652], ["Ho", 0.1372, 0.6495, 0.8736], ["Ho", 0.9214, 0.472, 0.7983], ["O", 0.0309, 0.6516, 0.9138], ["O", 0.8257, 0.8237, 0.9136], ["O", 0.6836, 0.8437, 0.6439], ["Ti", 0.4858, 0.841, 0.9311], ["Ho", 0.6478, 0.6533, 0.67], ["N", 0.0026, 0.0051, 0.6441], ["Ho", 0.4595, 0.4186, 0.7248], ["O", 0.6722, 0.8382, 0.9577], ["O", 0.7603, 0.2738, 0.692], ["O", 0.4096, 0.1444, 0.9071]]}, "definitions": "The barrier for holes is the channel's valence edge less the insulator's, and that for electrons is the insulator's conduction edge less the channel's. By our own rule, the glass's valence edge passes over one filled level for every 20 anions, which in oxides usually puts it 0.2 to 0.7 eV under the highest, and with nitrogen can put it further. Its conduction edge passes over up to as many empty levels that are spread over fewer than ten atoms.", "run_times": ["r²SCAN and HSE06 on the channel's crystal in our DFT code (4 atoms): 11 s on 16 vCPUs (Intel Xeon).", "melt, quench and vibrations of the glass with PET-MAD, 6 runs (100 atoms): 1,833 to 1,997 s each on 4 vCPUs (AMD EPYC).", "r²SCAN relaxation of the glass in our DFT code, 6 runs (100 atoms): 248 to 917 s each on 16 vCPUs (AMD EPYC, Intel Xeon).", "levels of the glass in our DFT code, once with HSE06 and twice with dielectric-dependent PBE0, 6 runs (100 atoms): 270 to 608 s each on 16 vCPUs (AMD EPYC, Intel Xeon).", "melt and quench of the insulator on the channel with PET-MAD, 10 runs (284 atoms): 1,240 to 1,895 s each on 16 vCPUs (AMD EPYC).", "r²SCAN relaxation of the stack in our DFT code, 10 runs (374 atoms): 400 to 1,281 s each on 16 vCPUs (AMD EPYC, Intel Xeon)."]}